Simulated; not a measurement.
{"formula": "Zn2TaN3", "space_group": "Cmc2_1", "property": "point defect", "of": {"defect": "N on Zn's site"}, "method": {"name": "r²SCAN supercell at one k-point, searched from several starting structures in PBEsol, relaxed in VASP, given its energies by single points in our DFT code, corrected for its size, and set against HSE06's band edges", "program": "VASP 6.6.1 for the supercells' structures, with our DFT code for their energies, our DFT code for the band edges and the permittivity, and pydefect 0.10.1 for the correction", "known_error": "This sort of defect wasn't checked systematically, but donors' levels deeper than 0.1 eV were 0.4 eV from measured ones on average, and anion vacancies' 0.6 eV; formation energies were 0.5 eV off for Schottky and Frenkel pairs, nearly all in halides, and a like calculation of neutral oxygen vacancies was 0.8 eV off. All those tests but the oxygen vacancies' had VASP's energies for the supercells, and not our DFT code's. The cells weren't relaxed again in our DFT code, which would usually change the energies only slightly. A capture's relaxation and emission peak are more sensitive to that."}, "notes": ["Charges from +3 to −3 were calculated, in a supercell of 72 atoms whose images lie 9.8 Å apart. There, at one mean-value k-point, away from Γ, VASP relaxed 23 defect structures with PBEsol, and then, with r²SCAN, the best at each charge that the defect held. A relaxation stops, often at its first step in the second functional, once it is predicted to gain under 4 meV more in the first or 8 meV in the second, and that gain is counted. One that runs out of steps may have up to 50 meV left. The size correction (after Kumagai and Oba) uses a static permittivity of 11.3 to 12.6 by axis.", "The remaining notes are on the crystal's structure and ground state.", "The gap in r²SCAN is typically 20 to 30% too narrow, by our tests."], "caution": "Some of these results are doubtful; see the notes after them.", "structure": {"cell": {"a": 9.798, "b": 5.733, "c": 5.376}, "sites": [["Zn", "8b", 0.1721, 0.1616, 0], ["Ta", "4a", 0, 0.3298, 0.4902], ["N", "4a", 0, 0.3462, 0.8588], ["N", "8b", 0.1596, 0.1699, 0.3776]], "relaxed_in": "r²SCAN", "starting_structure": "a calculated one from the Materials Project"}, "values": {"host_band_gap_eV": 3.5, "stable_charges": [3, 1, -1, -2, -3], "transition_levels": [{"charges": "+3/+1", "above_valence_band_eV": 0.81, "below_conduction_band_eV": 2.69}, {"charges": "+1/-1", "above_valence_band_eV": 1.7, "below_conduction_band_eV": 1.79}, {"charges": "-1/-2", "above_valence_band_eV": 2.5, "below_conduction_band_eV": 1.0}, {"charges": "-2/-3", "above_valence_band_eV": 3.35, "below_conduction_band_eV": 0.15}], "formation_energy_with_fermi_level_at_valence_band_top_eV": {"+3": 2.62, "+2": 3.62, "+1": 4.24, "0": 6.11, "-1": 7.64, "-2": 10.13, "-3": 13.48}, "formation_energy_with_fermi_level_in_mid_gap_eV": 5.89, "growth_for_these_energies": {"chemical_potentials_from_elements_at_0_K_eV": {"N": -0.55, "Zn": 0.0}, "in_equilibrium_with": ["elemental Zn", "solid Ta₃N₅ from the Materials Project"]}, "unpaired_electrons": {"+3": 0, "+1": 0, "-1": 0, "-2": 1, "-3": 0}, "capture_of_a_carrier": {"charge_before": 0, "captures": "hole", "zero_phonon_line_eV": 1.88, "relaxation_energy_eV": 0.79, "mean_phonon_energy_meV": 69, "huang_rhys_factor": null, "classical_barrier_to_nonradiative_capture_eV": 0.38, "emission_peak_if_radiative_eV": 1.09, "emission_width_at_300_K_eV": 0.59}}, "ground_state": {"method": "r²SCAN", "program": "our DFT code", "energy_above_hull_meV_per_atom": 0, "magnetic_order": "none"}, "notes_on_the_results": {"notes": ["Aligned by the mean electrostatic potential, HSE06's valence-band top lies 0.60 eV below r²SCAN's, and its conduction-band bottom 0.25 eV above r²SCAN's, whose gap is 2.65 eV with the supercell's settings. These values leave out spin–orbit coupling, which narrows the ground state's gap by 0.04 eV. Unless it is said below, a deep level stays put while those edges move, so its depth changes by that edge's shift.", "The formation energies and levels are from single points in our DFT code with r²SCAN, at the same k-point, on the structures that VASP relaxed: the perfect cell's and the defect's at charges of +3, +2, +1, 0, −1, −2 and −3. The elements' energies are our DFT code's too, as the chemical potentials are. The structures, the spins, the orbitals that decide which states count and the relaxation that follows a capture are VASP's. So are r²SCAN's own gap and band edges above.", "The level (+3/+1) takes more than one electron at once (negative U), and there the charge +2 lies 0.19 eV higher. The level (+1/−1) takes more than one electron at once (negative U), and there the charge 0 lies 0.18 eV higher.", "At a charge of +3, it has 3 N at 1.33 to 1.40 Å, where Zn had 4 N at 2.01 to 2.13 Å (of which 1 N is now 2.89 Å away), and lies 0.6 Å off the site, and 2 N atoms have moved 0.6 to 0.7 Å towards the defect's site. At a charge of +1, it has 2 N at 1.31 to 1.36 Å, where Zn had 4 N at 2.01 to 2.13 Å (of which 2 N are now 2.85 to 3.41 Å away), and lies 1.3 Å off the site. At a charge of −1, it has 1 N at 1.27 Å, where Zn had 4 N at 2.01 to 2.13 Å (of which 3 N are now 2.72 to 3.21 Å away), and lies 1.2 Å off the site. At a charge of −2, with one unpaired electron and 55% of the atoms' spin on one N, it has 1 N at 1.39 Å, where Zn had 4 N at 2.01 to 2.13 Å (of which 3 N are now 2.78 to 3.27 Å away), and lies 1.3 Å off the site. At a charge of −3, it has 1 N at 1.49 Å, where Zn had 4 N at 2.01 to 2.13 Å (of which 3 N are now 2.81 to 3.58 Å away), and lies 1.5 Å off the site.", "By these energies the crystal can't form from N₂ at 1000 K and 1 bar (−1.03 eV for N), so the growth that needs the least of that gas is taken, whether or not it is the best.", "At a charge of 0 the defect can capture a hole from the valence-band top, which frees 1.88 eV. The atoms then move, by 4.1 amu^½ Å in mass-weighted distance, and give 0.79 eV to phonons, so the emission peaks at 1.09 eV. Of that relaxation, 0.14 eV is the correction for the cell's size, mostly for the ions' polarisation beyond it. The motion and its forces are only those within the cell. By the forces that set off that motion, the phonons' mean energy is 69 meV, and so the Huang–Rhys factor is 11. That makes the band 0.55 eV wide at half its height in the cold, and 0.59 eV at 300 K. The two states' parabolas cross 0.38 eV up, which is the classical barrier to capture without light. Any error in HSE06's gap passes into these energies. This capture is at the level (+1/0), 1.88 eV above the valence-band top and 1.62 eV below the conduction-band bottom. That isn't among the levels above, since the state at a charge of 0 misses being stable by 0.18 eV where it comes nearest. In that state, with one unpaired electron and 49% of the atoms' spin on one N, it has 2 N at 1.39 to 1.43 Å, where Zn had 4 N at 2.01 to 2.13 Å (of which 2 N are now 2.72 to 3.38 Å away), and lies 1.2 Å off the site. Stiff modes rule the phonons' mean energy, and far softer ones the atoms' motion, so that Huang–Rhys factor can't be trusted. In our tests in GaN, this method's emission peaks were 0.15 to 0.9 eV too low.", "That near the conduction-band bottom, and at so high a charge, (−2/−3) may not lie in the gap at all, given the error of the correction for the cell's size. Not every starting structure settled in the search for a distortion that traps a hole at a charge of −1, so a lower state at a charge of 0 may have been missed.", "These further numbers aren't settled. At a charge of 0 the search for a trapped hole found one that is bound by 1.63 eV, but its level reached the gap's other edge, where this method can't follow it. The distortion that traps the hole costs 0.50 eV, so that its light would peak at 1.37 eV.", "The level (−2/−3) lies inside r²SCAN's own conduction band, and would leave the gap if it moved with that edge to HSE06's. Only the nearest neighbours are listed, so longer bonds may be left out. HSE06 often makes so wide a gap too narrow, by a few tenths of an eV or, in the widest, by over 2 eV, so levels may lie further from one edge or both than is given, and one just inside the true gap may be missed. The edges' error also passes into the formation energies of charged states, and of those with a shallow or localised carrier."]}, "run_times": {"this_property": ["Our DFT code, r²SCAN single point, 9 runs: from 10 s (12 atoms, 72 k-points) to 95 s (72 atoms, 1 k-point, spin-polarised) on 4 vCPUs, summing to 7.5 min.", "Our DFT code, HSE06 single point with band energies (12 atoms, 64 k-points, bands at 2 k-points): 38 s on 16 vCPUs (AMD EPYC).", "Our DFT code, r²SCAN single point with band energies (12 atoms, 126 k-points, bands at 4 k-points): 13 s on 4 vCPUs (AMD EPYC).", "Our DFT code, r²SCAN DFPT Γ-point phonons, permittivity and Born charges with their ground state (12 atoms, 90 k-points, further k-points of its own for the field's response): 39 s on 16 vCPUs (Intel Xeon).", "pydefect, finite-size charge corrections, 36 runs: 2 to 3 s each on 4 vCPUs, summing to 85 s.", "Its runs, timed or not, include those on the perfect crystal, and any on an element, but not those behind its hull of competing phases."]}}